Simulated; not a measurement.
{"formula": "Ti6Ni7Al16", "space_group": "Fm-3m", "property": "relaxed structure and formation energy", "method": {"name": "r²SCAN", "program": "dft", "known_error": "On alloys and other crystals with few anions or none in our tests, it missed measured formation enthalpies by 0.05 eV per atom and volumes by 1.5% on average. Its competing phases and elements may have used one too. Put on one zero, their energies agreed within 0.13 meV per atom in nine of ten, but about one magnetic run in fifty ended in another state."}, "notes": ["A learned potential took the relaxation's first steps, and DFT finished it. No distortion of lower symmetry was looked for, except any that an order of spins or orbitals brings, so the crystal may be unstable against one.", "The hull is built from a list of measured and predicted phases of these elements, in the same method. Most of those were relaxed by a learned potential and then loosely by DFT, which in a few left the potential's cell as it was.", "In our tests the cohesive energies of 22 transition metals missed by 0.4 eV per atom on average, and a compound carries its elements' errors in proportion.", "The states at the Fermi level are averaged over about 0.1 eV.", "A label such as Ni1 counts that element's sites, in the structure's order.", "The formation energy is relative to ω-Ti (lower in r²SCAN than its usual form), ferromagnetic fcc Ni and fcc Al.", "Our list of phases has no other structure of this formula, so none was compared."], "values": {"formation_energy_eV_per_atom": -0.604, "energy_above_hull_meV_per_atom": 0, "cohesive_energy_eV_per_atom": 4.68, "band_gap_eV": 0.0, "states_at_fermi_level_per_eV_per_atom": 0.35, "unenhanced_sommerfeld_coefficient_mJ_per_K2_per_mol_of_atoms": 0.83, "density_g_per_cm3": 4.64, "volume_Å3_per_atom": 13.93, "magnetic_order": "none", "dimensions_of_bonding": 3, "is_polar": false, "nearest_neighbours_Å": {"Ni–Al": 2.4, "Ti–Al": 2.71}, "neighbours": {"Ti": "8 Al (4 at 2.71 and 4 at 3.05 Å), 4 Ti at 3.03 Å and 4 Ni at 3.04 Å", "Ni1": "8 Al at 2.42 Å [cube]", "Ni2": "8 Al (4 at 2.40 and 4 at 2.58 Å) and 4 Ti at 3.04 Å [icosahedron]", "Al1": "4 Ni (1 at 2.42 and 3 at 2.58 Å), 6 Al (3 at 2.66 and 3 at 2.79 Å) and 3 Ti at 3.05 Å", "Al2": "3 Ni at 2.40 Å, 6 Al (3 at 2.66 and 3 at 2.89 Å) and 3 Ti at 2.71 Å [icosahedron]"}, "lowest_mixture_of_other_formulas": [{"formula": "Ti2NiAl3", "space_group": "P6_3/mmc", "share_of_atoms": 0.473, "formation_energy_eV_per_atom": -0.544, "structure_is_from": "the Materials Project"}, {"formula": "Ni3Al4", "space_group": "Ia-3d", "share_of_atoms": 0.379, "formation_energy_eV_per_atom": -0.654, "structure_is_from": "the Materials Project"}, {"formula": "TiAl2", "space_group": "I4_1/amd", "share_of_atoms": 0.148, "formation_energy_eV_per_atom": -0.471, "structure_is_from": "the Materials Project"}], "energy_above_that_mixture_meV_per_atom": -29}, "structure": {"cell": {"a": 11.734}, "sites": [["Ti", "24e", 0.3173, 0, 0], ["Ni", "4a", 0, 0, 0], ["Ni", "24d", 0, 0.25, 0.25], ["Al", "32f", 0.119, 0.119, 0.119], ["Al", "32f", 0.3372, 0.3372, 0.3372]], "relaxed_in": "r²SCAN", "before_relaxation": {"source": "a calculated one from the Materials Project", "space_group": "Fm-3m", "cell": {"a": 11.727}, "sites": [["Ti", "24e", 0.3173, 0, 0], ["Ni", "4a", 0, 0, 0], ["Ni", "24d", 0, 0.25, 0.25], ["Al", "32f", 0.119, 0.119, 0.119], ["Al", "32f", 0.3371, 0.3371, 0.3371]]}}, "notes_on_the_results": {"notes": ["The relaxed crystal is itself among the listed phases, one from the Materials Project, and the Materials Project or the COD lists a sample in its space group.", "No lower state came from starting with parallel or opposed spins."]}, "run_times": {"relaxation_and_ground_state": ["The learned potential PET-OMat, first guess at the structure, which DFT may not use (29 atoms): 10 s on 4 vCPUs (AMD EPYC).", "r²SCAN single point, 4 runs (29 atoms): from 10 s (5×5×5 k-mesh, light settings) to 15 s (3×3×3 k-mesh, spin-polarised) on 4 vCPUs, summing to 46 s.", "r²SCAN single point, 9 runs: from 5 s (29 atoms, 5×5×5 k-mesh, spin-polarised, light settings) to 35 s (58 atoms, 54 k-points, spin-polarised, light settings) on 16 vCPUs (AMD EPYC), summing to 2.5 min.", "r²SCAN relaxation (29 atoms, 5×5×5 k-mesh, 5 steps): 9 s on 16 vCPUs (AMD EPYC).", "r²SCAN single point with band energies (29 atoms, 5×5×5 k-mesh, bands at 29 k-points): 8 s on 16 vCPUs (AMD EPYC).", "Together these used 48 vCPU-minutes."]}}